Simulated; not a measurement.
{"fragment": "C2H5", "formula": "C2H5", "covered_by": "CH2CHCH2*, 3 in the cell, or 3.0 a nm²", "face": "Rh(111)", "about": "Part of a network of reactions for the thermal atomic layer deposition of Rh on itself. The slab was cut from the crystal at rev-vdW-DF2's lattice (a = 3.811 Å), and is 6.6 Å thick, with its lowest 50% of atoms held. In rev-vdW-DF2's tests of this slab with Cl, CO and an adatom, a finer k-mesh than the energies' moved an energy of adsorption by up to 0.01 eV (0.6%), a wider cell (where the site was the same) by 0.04 eV (2.1%), and more held layers by 0.06 eV (3.0%), where the percentages are of those energies' mean size. The clean slab has no moment in rev-vdW-DF2, but r²SCAN+rVV10 has a magnetic state that is 3 meV an atom lower, which isn't used.", "method": "Plane-wave PAW DFT in our DFT code. rev-vdW-DF2 made the structures and vibrations, from starts that learned potentials proposed, and r²SCAN+rVV10, optB88-vdW and RPBE are single points on those structures. optB88-vdW is close kin to rev-vdW-DF2, so their agreement shows little. RPBE has no dispersion, so it binds large fragments too weakly, to the slab and to each other. A star marks what is adsorbed. Energies are electronic, with no zero-point energy unless they say so. PET-MAD ran with D3 dispersion. The slab is Rh64, with its lowest 32 atoms held, in a cell of 1.01 nm² by 22.5 Å, with a dipole correction. Its k-mesh is 2×2 shifted for structures and 3×3 shifted for energies, which are extrapolated from a Gaussian smearing of 0.2 eV. Each energy had a search for lower electronic states. rev-vdW-DF2's also tested for a magnet, and the other methods have spin only where it found one. In a bond or a structure the slab's atoms are marked (s) and the layer's (l), and z is from the slab's highest atom under the layer alone. Atoms count as bonded within 1.22 times the sum of their covalent radii plus 0.1 Å, and hollows of different stacking aren't told apart. Wavenumbers are with the slab held still, so by the reduced mass the stretch of a bond to one of its atoms is too low, by up to about half where that atom is much the lighter. The layer is held still too, so the stretch of a heavy atom's bond to one of its light atoms can be several times too low. The layer's copies are spectators, and whatever the equation names is added to them. Every structure has that same count, which stay whole on the slab but are arranged anew, and its energy is taken against the layer alone, as its own search arranged it, which needn't be the lowest way. What is added can squeeze the spectators into the rest of a small cell, which can cost more than on a wide face at this coverage. Only a metal atom that is added, bare or in a complex, may bond to spectators, and not if one of its ligands is their like. Any other bond to one counts as another species, and so as another step. Whether such a layer would form, or last at a process's temperature, isn't tested here.", "the_layer_alone_in_rev-vdW-DF2": {"copies_by_their_bonds": {"C to 1 Rh (×3)": 3}}, "known_errors": ["Against 9 binding energies of H, O and small molecules on Ru, Rh and Ir, derived from measurements, the mean absolute error was 0.33 eV (29% of the mean size) in rev-vdW-DF2, 0.49 (43%) in r²SCAN+rVV10, 0.33 (29%) in optB88-vdW and 0.29 (25%) in RPBE. In rev-vdW-DF2, all of them were too strong. RPBE's error is mostly that of NH₃ and two alkanes, which it binds too weakly or not at all. In rev-vdW-DF2, 7 differences between them of over 0.2 eV (0.61 on average) were 25% off, and 100% had the right sign. So rev-vdW-DF2 missed our pass mark (0.2 eV and 25%, with differences under 50% off and 85% right in sign). Trends between faces are barely tested. No measured case had a halogen, a precursor or a large ligand, or was on Mo or a compound.", "That check is of clean faces. Among spectators only two values were checked, water's binding among O on Ru and CO's barrier to burning among O on Rh (with 0.44 of a layer, against the measured 0.5), and the mean absolute error was 0.18 eV (20% of the mean size) in rev-vdW-DF2, 0.33 (37%) in r²SCAN+rVV10, 0.18 (21%) in optB88-vdW and 0.27 (30%) in RPBE. These are too few for a pass.", "A lower arrangement may exist. A fragment that is no step's reactant has seldom had such a start.", "Of 161 random states and tops on covered faces, a search twice as long from another seed found one lower by over 0.1 eV for 29 (18%), by 1.12 eV at most, and only a higher one for 25. It found one for 1 of the 2 that had none.", "In 14 random cases with no spin in the narrower cells, VASP's r²SCAN+rVV10 gave the saddles' heights over their two ends within 0.008 eV of this program's on average (1.0% of their mean size), and 0.04 eV at worst."], "search": "The learned potential PET-MAD relaxed 72 starts, and then 32 changes to the lowest. Some were set aside, as it bonded to a spectator (8 starts); a spectator broke up (5 starts); it broke up (2 starts). Another learned potential relaxed the lowest again. DFT relaxed 3 of the proposed structures.", "reaction": "2 CH4(g) → C2H5* + 1.5 H2(g)", "its_energy_eV": {"covered": {"rev-vdW-DF2": 1.05, "r²SCAN+rVV10": 1.05, "optB88-vdW": 0.99, "RPBE": 2.18, "range": "1.19 eV, 90% of their mean size (0.06 eV without RPBE)", "signs": "agree"}, "clean": {"rev-vdW-DF2": 0.95, "r²SCAN+rVV10": 0.95, "optB88-vdW": 0.91, "RPBE": 1.75}}, "rise_from_the_clean_face_eV": {"rev-vdW-DF2": 0.11, "r²SCAN+rVV10": 0.11, "optB88-vdW": 0.09, "RPBE": 0.43, "range": "0.34 eV, 184% of their mean size (0.02 eV without RPBE)", "signs": "agree"}, "in_rev-vdW-DF2": {"bonded": "C to 1 Rh", "bonded_on_the_clean_face": "C to 1 Rh", "bonds_to_the_slab_Å": {"C1–Rh(s)": [2.1]}, "own_bonds_Å": {"C1–H2": 1.11, "C1–H3": 1.1, "C1–C4": 1.52, "C4–H5": 1.11, "C4–H6": 1.11, "C4–H7": 1.1}, "bader_charge_e": -0.16, "bader_charges_e": {"C1": -0.1, "H2": -0.03, "H3": -0.01, "C4": 0.03, "H5": -0.01, "H6": -0.02, "H7": -0.01}, "work_function_eV": {"the_layer_alone": 4.13, "with_it": 4.15}, "wavenumbers_cm-1": "82 89 141 212 236 423 594 856 901 987 1096 1187 1333 1381 1408 1412 2861 2870 2906 2941 2987", "to_the_nearest_spectators_Å": ["H3–H(l) 2.11", "H7–H(l) 2.35", "H6–H(l) 2.62"], "structure_Å": "C1 0.00 0.00 2.01; H2 1.01 -0.43 2.14; H3 -0.72 -0.74 2.40; C4 -0.11 1.32 2.76; H5 0.11 1.19 3.83; H6 0.61 2.06 2.36; H7 -1.11 1.76 2.67; Rh(s) -0.38 0.10 -0.05; H(l) -2.82 -0.55 2.43; H(l) -1.79 3.98 2.29; H(l) 2.96 3.22 2.19"}, "run_times": ["a search for a fragment's layers with the learned potential PET-MAD (136 atoms): 3,012 s on 16 vCPUs (AMD EPYC).", "anneals by molecular dynamics, and relaxations with a learned potential, and not DFT (88 atoms): 107 s on one shared H100.", "relaxations with a learned potential, and not DFT, 2 runs (88 to 95 atoms): 1 to 2 s each on one shared H100.", "rev-vdW-DF2 relaxation of a slab in our DFT code, 8 runs (88 to 95 atoms): 83 to 281 s each on 16 vCPUs (AMD EPYC, Intel Xeon).", "rev-vdW-DF2 single point on a slab in our DFT code, with a search for lower electronic states, 4 runs (88 to 95 atoms): 24 to 419 s each on 16 vCPUs (AMD EPYC, Intel Xeon).", "a search for a fragment's poses with the learned potential PET-MAD (71 atoms): 127 s on 16 vCPUs (AMD EPYC).", "a search for a fragment's poses among spectators with the learned potential PET-MAD (95 atoms): 718 s on 16 vCPUs (Intel Xeon).", "r²SCAN+rVV10 single point on a slab in our DFT code, with a search for lower electronic states, 2 runs (88 to 95 atoms): 127 to 186 s each on 16 vCPUs (AMD EPYC).", "optB88-vdW single point on a slab in our DFT code, with a search for lower electronic states, 2 runs (88 to 95 atoms): 56 to 74 s each on 16 vCPUs (AMD EPYC).", "RPBE single point on a slab in our DFT code, with a search for lower electronic states, 2 runs (88 to 95 atoms): 41 to 43 s each on 16 vCPUs (AMD EPYC).", "rev-vdW-DF2 force constants of an adsorbate by finite differences in our DFT code, 2 runs (95 atoms): 266 to 327 s each on 16 vCPUs (AMD EPYC)."]}